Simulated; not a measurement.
{"formula": "Y3Ir2Ge3", "space_group": "Cmcm", "property": "relaxed structure and formation energy", "method": {"name": "r²SCAN", "program": "dft", "known_error": "On alloys and other crystals with few anions or none in our tests, it missed measured formation enthalpies by 0.05 eV per atom and volumes by 1.5% on average. Its competing phases and elements may have used one too. Put on one zero, their energies agreed within 0.13 meV per atom in nine of ten, but about one magnetic run in fifty ended in another state."}, "notes": ["A learned potential took the relaxation's first steps, and DFT finished it. No distortion of lower symmetry was looked for, except any that an order of spins or orbitals brings, so the crystal may be unstable against one.", "The values with spin–orbit coupling rest on a further run, with no atom moved. All the others leave it out.", "The hull is built from a list of measured and predicted phases of these elements, in the same method. Most of those were relaxed by a learned potential and then loosely by DFT, which in a few left the potential's cell as it was.", "In our tests the cohesive energies of 22 transition metals missed by 0.4 eV per atom on average, and a compound carries its elements' errors in proportion.", "The states at the Fermi level are averaged over about 0.1 eV.", "A label such as Y1 counts that element's sites, in the structure's order.", "The formation energy is relative to hcp Y (ferromagnetic in r²SCAN, unlike the real metal; the moments lower it by about 40 meV per atom), fcc Ir and diamond Ge.", "Our list of phases has no other structure of this formula, so none was compared."], "values": {"formation_energy_eV_per_atom": -1.017, "energy_above_hull_meV_per_atom": 0, "cohesive_energy_eV_per_atom": 5.8, "band_gap_eV": 0.0, "states_at_fermi_level_per_eV_per_atom": 0.38, "unenhanced_sommerfeld_coefficient_mJ_per_K2_per_mol_of_atoms": 0.9, "density_g_per_cm3": 8.96, "volume_Å3_per_atom": 20.12, "magnetic_order": "none", "formation_energy_with_spin_orbit_eV_per_atom": -1.013, "band_gap_with_spin_orbit_eV": 0.0, "states_at_fermi_level_with_spin_orbit_per_eV_per_atom": 0.38, "dimensions_of_bonding": 3, "is_polar": false, "nearest_neighbours_Å": {"Ir–Ge": 2.48, "Y–Ir": 2.99, "Y–Ge": 3.0}, "neighbours": {"Y1": "5 Ge (2 at 3.00, 2 at 3.07 and 1 at 3.14 Å), 4 Ir at 3.08 Å and 6 Y (2 at 3.50 and 4 at 3.77 Å)", "Y2": "4 Ir (1 at 2.99, 2 at 3.11 and 1 at 3.26 Å), 7 Ge at 3.02 to 3.26 Å and 4 Y (1 at 3.50, 1 at 3.61 and 2 at 3.77 Å)", "Ir": "4 Ge (2 at 2.48, 1 at 2.58 and 1 at 2.68 Å) and 6 Y at 2.99 to 3.26 Å", "Ge1": "2 Ir at 2.58 Å (110° apart) and 7 Y (2 at 3.00, 4 at 3.04 and 1 at 3.14 Å)", "Ge2": "3 Ir (2 at 2.48 and 1 at 2.68 Å), 1 Ge at 2.82 Å and 6 Y at 3.02 to 3.26 Å"}, "shortest_distances_of_other_pairs_Å": {"Ir–Ir": 3.77}, "lowest_mixture_of_other_formulas": [{"formula": "Y2IrGe2", "space_group": "C2/m", "share_of_atoms": 0.625, "formation_energy_eV_per_atom": -1.018, "structure_is_from": "Alexandria"}, {"formula": "YIrGe", "space_group": "Pnma", "share_of_atoms": 0.375, "formation_energy_eV_per_atom": -1.017, "structure_is_from": "the Materials Project"}], "energy_above_that_mixture_meV_per_atom": 0}, "structure": {"cell": {"a": 4.296, "b": 10.48, "c": 14.302}, "sites": [["Y", "4c", 0, 0.1409, 0.25], ["Y", "8f", 0, 0.415, 0.1099], ["Ir", "8f", 0, 0.2998, 0.6019], ["Ge", "4c", 0, 0.8411, 0.25], ["Ge", "8f", 0, 0.1254, 0.0355]], "relaxed_in": "r²SCAN", "before_relaxation": {"source": "a calculated one from the Materials Cloud three-dimensional crystals database, as copied in the data set Massive Atomic Diversity", "space_group": "Cmcm", "cell": {"a": 4.277, "b": 10.374, "c": 14.113}, "sites": [["Y", "4c", 0, 0.1424, 0.25], ["Y", "8f", 0, 0.4166, 0.1104], ["Ir", "8f", 0, 0.2984, 0.6017], ["Ge", "4c", 0, 0.8435, 0.25], ["Ge", "8f", 0, 0.124, 0.0354]]}}, "notes_on_the_results": {"notes": ["The relaxed crystal is itself among the listed phases, one built by analogy with a form of Tb₃Ir₂Ge₃.", "No lower state came from starting with parallel or opposed spins."]}, "run_times": {"relaxation_and_ground_state": ["r²SCAN single point, 2 runs (16 atoms): 22 s (120 k-points, light settings) and 23 s (40 k-points, spin-polarised) on 4 vCPUs (AMD EPYC).", "r²SCAN single point, 9 runs: from 9 s (16 atoms, 120 k-points, spin-polarised, light settings) to 38 s (32 atoms, 60 k-points, spin-polarised, light settings) on 16 vCPUs, summing to 2.7 min.", "r²SCAN relaxation (16 atoms, 180 k-points, 6 steps): 22 s on 16 vCPUs (AMD EPYC).", "r²SCAN single point with band energies (16 atoms, 180 k-points, bands at 147 k-points): 20 s on 16 vCPUs (AMD EPYC).", "r²SCAN single point with density of states (16 atoms, 54 k-points, 432-point k-mesh for the density of states): 12 s on 16 vCPUs (AMD EPYC).", "r²SCAN+SOC single point with density of states (16 atoms, 54 k-points, 432-point k-mesh for the density of states): 44 s on 16 vCPUs (AMD EPYC).", "Together these used 72 vCPU-minutes."]}}